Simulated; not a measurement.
{"series": "A surface atom desorbs with its end groups (the atom's end groups: F₂; the atom's bonds to the solid: 2; the earlier steps: 1 × F₂; what leaves with it: F₂)", "what_changes": "the surface and its site", "about": "These values are gathered from the members' own records, and the series may have further members that aren't given here. A pair of members is compared in the methods that have both. The methods disagree on it if two put it in opposite orders, each by more than any stated margin, and it's otherwise too close to tell if one is within that margin. Signs are counted likewise. A percentage is null where the mean size is within the margin. Agreement between methods doesn't show that they're right.", "quantities": [{"quantity": "the reaction energy, in eV", "methods_and_checks": ["Plane-wave PAW DFT on slabs in VASP 6.6.1, with no zero-point terms. A learned potential proposed the structures, r²SCAN+rVV10 converged them, and any other method is a single point on those. Against seven measured activation energies of eliminations from silanes, halodisilanes and germanes in the gas, r²SCAN+rVV10 with zero-point terms was off by 0.18 eV on average (8%), and missed our mark on the changes between like reactions (0.28 eV off, or about 100% of their mean size). On those molecules ωB97M-V (7%) and CCSD(T) (5%) met our marks. Taking SiF₂, SiCl₂, GeCl₂ or GeBr₂ out of a whole dimer on a perfect (100) terrace needed about twice the energy that their measured desorption temperatures imply (2.1 eV or 93% more, for an assumed prefactor of 10¹⁴ per second), which missed our mark, so a real face probably loses them by another route. These checks, and any counts of repeated searches, are from calculations in our DFT code, another code. The quickest 26 of 28 steps that were searched afresh in both codes had the same sort of outcome, though in one a search found only a part of the path. Their r²SCAN+rVV10 barriers and other energies differed by a mean 0.018 eV (under 2%), and by at most 0.05 eV but for two reaction energies (0.13 and 0.28 eV), whose searches probably found different products. The other 2 weren't compared. RPBE has no dispersion term, so can put a state that dispersion binds, as it does a large adsorbed molecule, far too high. The methods' agreement is therefore also counted without it."], "members": [{"member": "Ge(100)-(2×1), with one F on each dimer atom; site 1; (*Ge)₂GeF₂", "r²SCAN+rVV10": 2.13, "HSE06-D3(BJ)": 2.15, "rev-vdW-DF2": 1.3, "RPBE": 0.44}, {"member": "Ge(110), with one F on each top Ge atom; site 1; (*Ge)(*GeF)GeF₂", "note": "Earlier steps pressed their atoms into a tight place, and the value includes the relief of any strain there.", "r²SCAN+rVV10": 0.82, "HSE06-D3(BJ)": 0.68, "rev-vdW-DF2": 0.12, "RPBE": -0.87}, {"member": "Si(110), with one F on each top Si atom; site 1; (*Si)(*SiF)SiF₂", "note": "Earlier steps pressed their atoms into a tight place, and the value includes the relief of any strain there.", "r²SCAN+rVV10": 1.66, "HSE06-D3(BJ)": 1.55, "rev-vdW-DF2": 1.08, "RPBE": 0.11}, {"member": "Si₀.₅Ge₀.₅(100)-(2×1), with one F on each dimer atom; site 6; (*Si)₂SiF₂", "note": "Its own record lists a doubt.", "r²SCAN+rVV10": 3.37, "HSE06-D3(BJ)": 3.34, "rev-vdW-DF2": 2.64, "RPBE": 1.93}, {"member": "diamond(100)-(2×1), with one F on each dimer atom; site 1; (*C)₂CF₂", "note": "Its own record lists a doubt. Earlier steps pressed their atoms into a tight place, and the value includes the relief of any strain there.", "r²SCAN+rVV10": -2.3, "HSE06-D3(BJ)": -2.44, "rev-vdW-DF2": -2.63, "RPBE": -4.5}], "agreement": {"margin": 0.03, "all methods but RPBE": {"on_each_member's_sign": {"agree": 5, "disagree": 0}, "on_each_pair's_order": {"agree": 10, "disagree": 0}}, "all methods": {"on_each_member's_sign": {"agree": 4, "disagree": 1}, "on_each_pair's_order": {"agree": 10, "disagree": 0}}, "HSE06-D3(BJ) against r²SCAN+rVV10": {"on_each_member's_sign": {"agree": 5, "disagree": 0}, "on_each_pair's_order": {"agree": 10, "disagree": 0}, "mean_difference": -0.08, "mean_absolute_difference_as_percent_of_the_mean_size": 4.3, "mean_absolute_difference_in_changes_between_members_as_percent_of_their_mean_size": 3.4}, "rev-vdW-DF2 against r²SCAN+rVV10": {"on_each_member's_sign": {"agree": 5, "disagree": 0}, "on_each_pair's_order": {"agree": 10, "disagree": 0}, "mean_difference": -0.634, "mean_absolute_difference_as_percent_of_the_mean_size": 30.8, "mean_absolute_difference_in_changes_between_members_as_percent_of_their_mean_size": 9.1}, "RPBE against r²SCAN+rVV10": {"on_each_member's_sign": {"agree": 4, "disagree": 1}, "on_each_pair's_order": {"agree": 10, "disagree": 0}, "mean_difference": -1.71, "mean_absolute_difference_as_percent_of_the_mean_size": 83.4, "mean_absolute_difference_in_changes_between_members_as_percent_of_their_mean_size": 13.1}}}]}